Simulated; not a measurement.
{"property": "XPS core-level shifts at a defect", "host": "α-quartz SiO₂", "formula": "SiO2", "space_group": "P3_221", "defect": "Ge on a site of Si", "symbol": "Ge_Si(0)", "charge": 0, "series": ["Core-level shifts of the host's atoms around a guest on a site of Si in α-quartz SiO₂"], "method": "Every value is calculated by DFT, and not measured, in the plane-wave PAW program VASP 6.6.1. The cell has 144 sites, on a lattice from r²SCAN in our DFT code, with one mean-value k-point, a cutoff of 410 eV, a finer grid for the density than usual and the PAW files Ge_d_GW, O and Si_GW. The start is the lowest state of this charge in an earlier search of many sites, shapes and spins, in r²SCAN and HSE06. Its relaxation is in the meta-GGA r²SCAN, as a closed shell. That state's bonds, charges and core levels are used to choose at most three atoms, within 5.5 Å of the defect. On that structure, r²SCAN, the screened hybrid HSE06 and the GGA PBEsol give each one's binding energy as the difference of two total energies (ΔSCF), without and with a whole core hole. Its electron leaves the cell, the valence electrons relax, and the atoms and the other core electrons are held. The hole has no spin, and there is no spin–orbit coupling. Such an energy holds a constant of the PAW file, so only its shift is given, from a reference in the same supercell. Our own code aligns each cell with the perfect one by its far atoms' core levels, and takes out the potential of a charged defect's images, as Kumagai and Oba's point charges (Phys. Rev. B 89, 195205) in the crystal's calculated static permittivity. Bader charges are from critic2, with the smooth valence density summed in the whole density's basins, so they can differ from all-electron ones. The warm-ups start from neutral atoms' density, which in a charged cell draws a harmless warning from VASP's mixer (BRMIX).", "definitions": "A positive shift is to a higher binding energy. It's that between two peaks of one sample, with one Fermi level, in the limit of few defects. A defect that moves the Fermi level also moves all the peaks together, which isn't counted. A charged defect's own potential is counted, with no screening by free carriers or by a nearby defect of the other sign. The initial-state part is from the Kohn–Sham core level in the ground state, and the screening part is the rest, which is negative where the electrons screen the hole better than at the reference. The final state is the one that an SCF with a closed shell reached, and there are no satellites, widths or intensities. Few atoms lie beside a dilute defect, so a shift doesn't show that its peak could be seen. A small v is a vacancy.", "lab_check": "This method missed its lab check, whose mark was a mean miss of 25%. On 36 shifts of a host's atom with one or two known bonds changed, r²SCAN's mean miss was 0.63 eV, or 56% of the measured shifts' mean size (59% in HSE06 and 52% in PBEsol). Of the 34 that were measured at 0.3 eV or more, it gave 33 the right sign and 1 almost no shift, but it gave the smaller shift of Si–H in silicon the wrong sign. All are lines of O, C, Si, Ge or As, so no metal's line was checked, and none was measured at a lone defect in a bulk crystal. They are of the same bond at a surface, at an interface or in a film, where its strain, screening and charge differ. Our shift was too large in 13 of the 14 where our defect was charged (mostly O–H), and too small in 15 of the 22 where it was neutral. On 6 shifts between two forms of a guest, mostly in heavily doped or implanted samples, r²SCAN's mean miss was 2.55 eV (89%), with every sign right. Most of that miss is from two shifts in SiO₂ between forms of opposite charge, which it made about 2.5 times too large.", "known_error": "In our tests in r²SCAN, a cell about twice as large moved 35 shifts at 16 charged defects by a mean 0.02 eV (1.5% of their mean size) and at most 0.08, and 12 shifts at 6 neutral ones by a mean 0.04 eV (6%) and at most 0.15, at a deep defect in silicon. A cutoff of 600 eV with harder PAW files for the light elements moved 20 shifts by a mean 0.01 eV (0.7%). Like atoms' core levels in the perfect cells differ by up to 0.04 eV, and mostly by under 0.01, so a shift of under 0.1 eV means little. Searching 61 defects again, with three times the random moves, found a lower state at 7 of their 183 stable charges (4%).", "notes": ["Ge's own line isn't given, as this defect is the reference for Ge's other forms in this crystal.", "In our tests on a few gas molecules, the frozen core of this PAW file for Si made Si 2p shifts about 10% larger than all-electron ΔSCF's in PySCF with bonds to F or Cl, and about 20% with bonds to O."], "lines": [{"line": "O 1s", "atom": "O3", "which": "the O whose bonds the defect changes most, or one of several such, which is on or near a site of its own, 1.7 Å from the nearest part of the defect", "neighbours_in_r²SCAN": "1 Si at 1.62 Å and 1 Ge at 1.73 Å", "Bader_charge_in_r²SCAN_e": -1.46, "against": "the line of O in the perfect crystal", "shift_eV": {"r²SCAN": -0.17, "HSE06": -0.15, "PBEsol": -0.15}, "agreement_between_methods": "The three methods agree on the sign. They span 0.02 eV, or 13% of their mean size.", "parts_in_r²SCAN_eV": {"initial_state": 0.21, "screening": -0.38}, "alignment_and_images_included_in_r²SCAN_eV": -0.02, "reference_sites_in_r²SCAN": [{"neighbours": "2 Si at 1.61 to 1.62 Å", "Bader_charge_e": -1.63}]}, {"line": "Si 2p", "atom": "Si17", "which": "of the Si at and around the defect, the one with the largest initial-state shift, which is on or near a site of its own, 4.9 Å from the nearest part of the defect", "neighbours_in_r²SCAN": "4 O at 1.61 to 1.62 Å", "Bader_charge_in_r²SCAN_e": 3.26, "against": "the line of Si in the perfect crystal", "shift_eV": {"r²SCAN": 0.03, "HSE06": 0.03, "PBEsol": 0.03}, "agreement_between_methods": "The three methods agree that it's within 0.1 eV of zero. They span 0.00 eV.", "parts_in_r²SCAN_eV": {"initial_state": 0.04, "screening": -0.01}, "alignment_and_images_included_in_r²SCAN_eV": -0.02, "reference_sites_in_r²SCAN": [{"neighbours": "4 O at 1.61 to 1.62 Å", "Bader_charge_e": 3.26}]}], "structure_in_r²SCAN": {"shape": "One Ge lies on a 4-fold site of Si, with 4 O at 1.73 to 1.74 Å.", "largest_force_eV_per_Å": 0.03, "triplet_above_the_closed_shell_at_this_structure_and_k_point_eV": 6.65, "nearest_and_most_shifted_atoms": {"columns": "atom, x, y and z (Å from the defect's middle), Bader charge (e), and initial-state shift (eV; O 1s and Si 2p) from its own site in the perfect crystal, or for one of the defect's own atoms from its reference", "rows": ["Ge1 0.000 0.000 0.000 +2.58 –", "O2 -0.583 1.514 -0.607 -1.46 +0.22", "O3 1.604 0.263 0.601 -1.46 +0.21", "O4 -0.996 -0.595 1.296 -1.46 +0.22", "O5 -0.013 -1.167 -1.289 -1.46 +0.22", "Si6 2.505 -0.309 1.821 +3.25 -0.01", "Si7 -2.491 -0.309 1.840 +3.25 -0.01", "Si8 0.983 -2.319 -1.832 +3.25 -0.01", "Si9 -1.528 2.013 -1.825 +3.25 -0.01", "O10 1.899 -1.680 2.414 -1.63 +0.05", "O11 -3.445 0.187 0.630 -1.63 +0.05", "O12 1.897 -2.891 -0.623 -1.63 +0.05", "O13 -2.421 0.810 -2.420 -1.63 +0.05", "O14 -0.554 2.561 2.426 -1.63 +0.02", "O15 2.516 0.790 -2.438 -1.63 +0.02", "O16 -2.453 0.827 2.992 -1.63 +0.01", "Si17 2.437 -4.282 -0.001 +3.26 +0.04"]}, "primitive_cell_Å": ["4.9192 0.0000 0.0000", "-2.4596 4.2602 0.0000", "0.0000 0.0000 5.4160"], "supercell_matrix": [[-2, 1, 0], [-2, -3, 0], [2, 1, 2]], "nearest_image_Å": 13}, "run_times": ["r²SCAN relaxation in VASP, with core levels and a triplet's single point (144 atoms): 1,355 s on 16 vCPUs (AMD EPYC).", "r²SCAN relaxation of the perfect cell in VASP, with core levels (144 atoms): 308 s on 16 vCPUs (AMD EPYC).", "r²SCAN single point in VASP, and its Bader charges in critic2, 2 runs (144 atoms): 343 to 444 s each on 16 vCPUs (AMD EPYC).", "r²SCAN single points without a core hole and with each, in VASP, from a semilocal warm-up, 3 runs (144 atoms): 460 to 529 s each on 16 vCPUs (AMD EPYC, Intel Xeon).", "HSE06 single point without a core hole, in VASP, from a semilocal warm-up, 2 runs (144 atoms): 564 to 655 s each on 16 vCPUs (AMD EPYC, Intel Xeon).", "HSE06 single point with a core hole, in VASP, from a semilocal warm-up, 4 runs (144 atoms): 628 to 1,145 s each on 16 vCPUs (AMD EPYC).", "PBEsol single points without a core hole and with each, in VASP, from a semilocal warm-up, 3 runs (144 atoms): 142 to 189 s each on 16 vCPUs (AMD EPYC).", "PBEsol single point without a core hole, in VASP, from a semilocal warm-up (144 atoms): 79 s on 16 vCPUs (Intel Xeon)."]}